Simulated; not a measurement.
{"formula": "Mg3ZnO4", "space_group": "Cm", "property": "Seebeck coefficient against doping and temperature", "of": {"carriers": "electrons"}, "method": {"name": "Boltzmann equation at a constant relaxation time, on HSE06's bands with spin–orbit coupling, as our own script fitted them to its levels and r²SCAN's", "program": "The DFT code and BoltzTraP2 26.3.1"}, "notes": ["BoltzTraP2 interpolated the bands from 292 k-points that symmetry leaves distinct, and misses further points near the edges by about 2 meV.", "Each mass is that of one parabolic band with as many electrons and the same conductivity or Seebeck coefficient.", "The values without an axis are for grains of all orientations side by side. In so low a symmetry the axes are the conductivity's principal ones, which are found anew at each doping and temperature.", "While one sign of carrier conducts, the coefficient depends on how the relaxation time changes with energy, and not on its length. The second set of values has scattering in proportion to the density of states, which in doped crystals missed measurements by more, nearly always falling short, and sometimes had the wrong sign.", "The highest power factor is sought among the dopings of 10¹⁷ to 10²¹ per cm³ that give the coefficient the carriers' own sign, and leave the Fermi level within 0.5 eV of the gap.", "Doping only moves the Fermi level in the static crystal's bands, which is crude at 10²¹ per cm³. Phonon drag and polarons are left out, and whether the crystal can be so doped or so heated isn't calculated.", "The remaining notes are on the crystal's structure and ground state.", "The gap in r²SCAN is typically 20 to 30% too narrow, by our tests."], "caution": "Some of these results are doubtful; see the notes after them.", "structure": {"cell": {"a": 11.656, "b": 3.274, "c": 5.655, "beta": 119}, "sites": [["Mg", "2a", 0, 0, 0], ["Mg", "2a", 0.2488, 0, 0.915], ["Mg", "2a", 0.498, 0, 0.5028], ["Zn", "2a", 0.7461, 0, 0.4172], ["O", "2a", 0.0554, 0, 0.723], ["O", "2a", 0.3032, 0, 0.3046], ["O", "2a", 0.5503, 0, 0.2197], ["O", "2a", 0.8053, 0, 0.8086]], "relaxed_in": "r²SCAN", "starting_structure": "an ordered model of a disordered alloy, made by putting other elements into a structure from the Materials Project or the Crystallography Open Database and relaxing it with the learned potential PET-OMat"}, "values": {"net_doping_per_cm3": [1e+18, 1e+19, 1e+20, 1e+21], "seebeck_coefficient_microvolt_per_K": {"300 K": [-355, -170, -48, null], "600 K": [-445, -252, -92, null], "900 K": [-498, -303, -128, null]}, "seebeck_coefficient_with_scattering_by_density_of_states_microvolt_per_K": {"300 K": [-306, -130, -29, null], "600 K": [-396, -206, -60, null], "900 K": [-448, -254, -89, null]}, "seebeck_coefficient_by_axis_microvolt_per_K": {"best conducting": {"300 K": [-355, -170, -48, null], "600 K": [-445, -252, -92, null], "900 K": [-498, -303, -128, null]}, "second": {"300 K": [-355, -170, -48, null], "600 K": [-445, -251, -92, null], "900 K": [-498, -303, -128, null]}, "third": {"300 K": [-355, -170, -48, null], "600 K": [-445, -252, -92, null], "900 K": [-498, -303, -128, null]}}, "conductivity_over_relaxation_time_1e18_per_ohm_m_s": {"300 K": [0.081, 0.81, 7.6, null], "600 K": [0.079, 0.79, 7.5, null], "900 K": [0.077, 0.77, 7.4, null]}, "conductivity_over_relaxation_time_by_axis_1e18_per_ohm_m_s": {"best conducting": {"300 K": [0.082, 0.82, 7.7, null], "600 K": [0.08, 0.8, 7.6, null], "900 K": [0.078, 0.78, 7.5, null]}, "second": {"300 K": [0.082, 0.81, 7.6, null], "600 K": [0.079, 0.79, 7.5, null], "900 K": [0.077, 0.77, 7.4, null]}, "third": {"300 K": [0.08, 0.8, 7.5, null], "600 K": [0.078, 0.78, 7.4, null], "900 K": [0.076, 0.76, 7.3, null]}}, "fermi_level_above_the_conduction_band_bottom_eV": {"300 K": [-0.04, 0.04, 0.22, null], "600 K": [-0.14, -0.01, 0.21, null], "900 K": [-0.25, -0.07, 0.19, null]}, "conductivity_mass_in_electron_masses": {"300 K": [0.35, 0.35, 0.37, null], "600 K": [0.36, 0.36, 0.38, null], "900 K": [0.36, 0.37, 0.38, null]}, "seebeck_mass_in_electron_masses": {"300 K": [0.34, 0.34, 0.35, null], "600 K": [0.34, 0.34, 0.35, null], "900 K": [0.35, 0.35, 0.35, null]}, "highest_power_factor_over_relaxation_time_1e10_W_per_m_K2_s": {"300 K": 2.4, "600 K": 6.7, "900 K": 12}, "doping_at_that_power_factor_per_cm3": {"300 K": 2e+19, "600 K": 5e+19, "900 K": 9e+19}, "seebeck_coefficient_at_that_power_factor_microvolt_per_K": {"300 K": -130, "600 K": -132, "900 K": -136}, "gap_of_these_bands_eV": 4.32}, "ground_state": {"method": "r²SCAN", "program": "dft", "energy_above_hull_meV_per_atom": 82, "magnetic_order": "none"}, "notes_on_the_results": {"notes": ["The bands are r²SCAN's, corrected by a fit to HSE06's own levels at 66 k-points. Near the edges the fit misses a point that is left out of it by about 4 meV, on average.", "The bands have a gap of 4.32 eV, against a gap of 3.21 eV in r²SCAN with spin–orbit coupling.", "Within 0.3 eV of their bottom, the conduction bands have minima at Γ (one valley).", "A null Seebeck coefficient at one doping is where the Fermi level would lie over 0.5 eV beyond the gap, which wasn't calculated.", "The remaining notes are on the crystal's structure and ground state.", "Another structure of this formula, one from the Materials Project in space group Pm-3m, lies 60 meV per atom below the crystal."], "on_the_method": {"known_error": "In our only tests with gaps over 1 eV in r²SCAN, on three oxides and TiCoSb, whose gaps reach 2.2 eV, it fell short of all 14 measured coefficients, typically by a third."}}, "run_times": {"this_property": ["r²SCAN+SOC single point with band energies, 5 runs (8 atoms, 96 k-points): from 6 s (bands at 20 k-points) to 15 s (bands at 149 k-points) on 16 vCPUs (AMD EPYC), summing to 46 s.", "Gaussian-process model of a hybrid's correction to the bands, 3 runs: 3 to 4 s each on 4 vCPUs, summing to 10 s.", "HSE06+SOC single point with band energies, 2 runs (8 atoms, 48 k-points, light settings): 61 s (bands at 20 k-points) and 71 s (bands at 28 k-points) on 16 vCPUs (AMD EPYC).", "BoltzTraP2, band interpolation and Boltzmann transport (8 atoms, 16 bands, 292 irreducible k-points): 13 s on 4 vCPUs (Intel Xeon).", "BoltzTraP2, band interpolation and search for valleys (8 atoms, 16 bands, 292 irreducible k-points): 6 s on 4 vCPUs (Intel Xeon).", "Together these used 49 vCPU-minutes."]}}